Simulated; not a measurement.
{"material": "amorphous In₅₉Al₃₃Si₈ oxide", "nominal_atomic_percent": {"Al": 12.99, "In": 23.23, "O": 60.63, "Si": 3.15}, "how_its_cells_were_made": "The learned potential PET-MAD-S 1.6 cooled 6 melts of about 99 atoms (starting temperature 3400 to 3600 K) at 74 to 80 K/ps, with its pressure corrected to DFT's, to 45% of their starting temperature, and then to 300 K in a few ps. VASP, in r²SCAN+rVV10 without spin, then relaxed each glass's atoms and volume at 0 K. Springs kept the hot anions from pairing. So fast a quench leaves more disorder than a real glass has, and the composition may really crystallise or unmix.", "cell": "Number 6 of 6. One cell's values scatter about the glass's.", "atoms_in_the_cell": {"Al": 13, "In": 23, "O": 60, "Si": 3}, "structure": {"method": "A learned potential's quench, last relaxed in r²SCAN+rVV10 by our DFT code.", "cubic_cell_side_angstrom": 10.614, "positions_angstrom": {"Al": [[6.44, 2.04, 1.37], [3.32, 1.91, 6.61], [2.77, 5.08, 0.63], [10.4, 10.15, 9.5], [8.17, 7.19, 4.65], [3.98, 4.53, 6.58], [8.27, 9.26, 7.29], [0.76, 9.61, 1.35], [3.95, 10.45, 1.08], [3.08, 6.68, 8.67], [9.42, 6.37, 8.29], [7.19, 1.56, 4.37], [4.41, 2.53, 3.87]], "In": [[5.61, 7.25, 6.46], [8.36, 7.53, 1.09], [1.37, 3.89, 8.64], [9.85, 4.58, 6.09], [0.06, 1.46, 6.27], [2.94, 9.74, 8.87], [5.45, 10.45, 6.36], [0.46, 8.92, 6.53], [6.79, 4.64, 4.57], [9.63, 1.41, 1.94], [2.94, 10.08, 4.05], [6.86, 10.54, 9.79], [8.81, 2.22, 9.29], [9.02, 9.87, 4.23], [5.88, 8.84, 3.5], [10.01, 4.56, 0.87], [1.71, 3.72, 3.79], [1.88, 1.96, 0.95], [4.31, 6.06, 3.29], [0.51, 7.06, 3.24], [4.55, 2.29, 9.54], [5.27, 7.5, 0.04], [7.02, 3.7, 7.55]], "O": [[6.92, 2.8, 5.56], [6.07, 1.95, 3.08], [4.94, 7.54, 2.12], [1.17, 5.73, 4.84], [9.69, 6.52, 10.07], [9.36, 10.32, 6.28], [9.23, 2.74, 7.27], [6.65, 9.67, 7.88], [3.9, 0.44, 7.61], [7.98, 1.38, 0.67], [0.18, 3.1, 4.99], [1.71, 2.24, 7.36], [8.82, 1.37, 3.83], [3.01, 2.33, 2.79], [8.67, 5.47, 4.58], [10.16, 10.01, 2.53], [8.86, 0.07, 8.92], [2.8, 3.52, 10.38], [3.29, 3.4, 5.33], [9.52, 8.11, 7.88], [2.3, 7.9, 4.11], [2.59, 5.19, 2.39], [6.29, 6.69, 4.4], [4.08, 9.17, 10.49], [3.72, 6.07, 5.41], [1.26, 7.82, 1.42], [7.56, 8.12, 6.06], [1.75, 7.66, 9.36], [7.79, 4.15, 9.57], [3.81, 6.07, 10.26], [1.17, 5.61, 0.11], [0.19, 5.39, 7.76], [6.6, 1.89, 8.74], [4.38, 3.02, 7.58], [2.88, 5.17, 7.81], [10.37, 8.77, 10.59], [4.57, 10.22, 2.74], [4.18, 1.15, 5.12], [5.69, 5.07, 6.6], [4.48, 7.66, 8.2], [8.23, 5.51, 7.31], [10.53, 3.14, 10.0], [5.44, 0.84, 0.53], [6.81, 6.05, 0.51], [0.3, 0.55, 0.3], [6.89, 10.5, 4.8], [3.11, 0.88, 10.29], [8.05, 3.92, 1.55], [4.65, 8.84, 5.29], [5.1, 4.19, 3.53], [7.91, 8.31, 3.15], [2.25, 10.4, 1.9], [5.74, 3.48, 0.51], [2.02, 7.6, 6.75], [7.02, 8.73, 0.14], [0.99, 10.13, 8.25], [0.39, 3.03, 2.07], [1.31, 10.52, 5.31], [9.65, 6.25, 2.08], [9.93, 7.95, 4.78]], "Si": [[0.65, 7.24, 10.52], [2.29, 6.84, 5.38], [7.05, 4.47, 0.37]]}}, "density": {"method": "The volume that VASP's r²SCAN+rVV10 gave after the learned potential's quench.", "known_error": "It was 4% from the measured density (root mean square) in 45 oxide glasses and dense films.", "g_per_cm3": 5.6}, "thermal_conductivity": {"method": "Calculated by the harmonic theory of Allen and Feldman, in r²SCAN+rVV10 without spin, by our plane-wave PAW DFT code. That relaxed the cell's atoms again at its volume, to 0.003 eV/Å, and found its force constants by perturbation theory, at 500 eV and Γ. They were interpolated to 4×4×4 wavevectors, with the long-ranged forces of the Born charges. A mode's diffusivity sums its couplings to the others by the heat flux, and we gave that sum's delta function a Gaussian's standard deviation of 1.3 meV, which is four spacings of the lower half of the modes. The modes have Bose–Einstein statistics, and the structure is frozen at every temperature. Anharmonicity, the long free paths of sound waves, any electrons' heat and a film's interfaces are left out.", "known_error": "It usually reads low, and it failed its check on films. For about 55 bulk oxide glasses at room temperature, it gave a median 0.8 of the measured value, and 0.65 to 1.1 for eight in ten. About a quarter of those were measured as diffusivities, which we multiplied by our own heat capacities. For 19 oxide and nitride films the median was 0.8 too, but that range was 0.5 to 1.6, and it predicted the changes between one laboratory's films no better than assuming none. In–Zn and In–Ga–Zn oxides read 0.45 to 0.75, and no oxide of Hf or Zr could be checked. Other temperatures are nearly unchecked, and the cold values can be much lower still, as Si₃N₄'s was at 100 K.", "at_300_k_w_per_m_k": 0.801, "along_x_y_and_z_at_300_k_w_per_m_k": [0.76, 0.862, 0.78], "by_temperature_w_per_m_k": {"100 K": 0.403, "150 K": 0.554, "200 K": 0.664, "250 K": 0.744, "300 K": 0.801, "400 K": 0.872, "500 K": 0.912, "600 K": 0.936}}, "dielectric_response": {"method": "Perturbation theory in r²SCAN+rVV10 by our DFT code, on a shifted 2×2×2 mesh, with the ions' part from the harmonic modes at Γ. One soft mode can dominate that part in a cell.", "known_error": "These weren't themselves checked against measurements. In 356 oxide cells both constants were a median 2% above those of a method in VASP, whose static constant erred by about 25% against measured oxides. That one was 1.6 to 1.8 times too high for five of nine films with much La or Zr, and only 0.4 to 0.6 of the four highest measured constants, those of Nb₂O₅, SrTa₂O₆, LaLuO₃ and a bismuth borate.", "electronic_dielectric_constant": 3.74, "static_dielectric_constant": 13.1, "mean_born_charges_e": {"Al": 2.83, "In": 3.24, "O": -2.02, "Si": 3.27}}, "run_times": ["r²SCAN+rVV10 relaxation, perturbation theory with a field and Allen–Feldman sums in our DFT code (99 atoms): 553 s on 16 vCPUs (AMD EPYC)."]}